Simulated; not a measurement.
{"formula": "KAgCl2", "space_group": "P2_1/c", "property": "band gap", "method": {"name": "HSE06, without phonons or spin–orbit coupling, but for the values that name the coupling", "program": "dft", "known_error": "In our tests on 80 compounds of Cu or Ag, HSE06 missed the measured gap by 0.35 eV on average, and was usually too narrow."}, "notes": ["Coordinates of k are in the reciprocal axes of the conventional cell."], "structure": {"cell": {"a": 7.409, "b": 7.755, "c": 7.344, "beta": 104.18}, "sites": [["K", "4e", 0.1908, 0.0641, 0.3102], ["Ag", "4e", 0.3456, 0.6174, 0.3822], ["Cl", "4e", 0.0969, 0.7394, 0.5221], ["Cl", "4e", 0.4339, 0.1379, 0.7147]], "relaxed_in": "r²SCAN+rVV10", "starting_structure": "a calculated one from the Alexandria database"}, "values": {"band_gap_eV": 3.65, "gap_type": "indirect", "valence_top_at": "zone-boundary point k = (0.5, 0, 0)", "conduction_bottom_at": "Γ", "least_direct_gap_eV": 3.78, "least_direct_gap_at": "Γ", "band_gap_with_spin_orbit_eV": 3.63}, "ground_state": {"method": "r²SCAN+rVV10", "program": "dft", "energy_above_hull_meV_per_atom": 16, "band_gap_eV": 2.67, "magnetic_order": "none"}, "notes_on_the_results": {"notes": ["The gap with spin–orbit coupling is HSE06's, less the 0.02 eV that the coupling takes from the gap in r²SCAN on this structure."]}, "run_times": {"this_property": ["HSE06 single point with band energies (16 atoms, 3×3×3 k-mesh, bands at 7 k-points): 50 s on 16 vCPUs (Intel Xeon).", "r²SCAN single point (16 atoms, 3×3×3 k-mesh): 15 s on 4 vCPUs (Intel Xeon).", "r²SCAN single point (16 atoms, 96 k-points): 10 s on 16 vCPUs (Intel Xeon).", "r²SCAN single point with band energies (16 atoms, 3×3×3 k-mesh, bands at 72 k-points): 14 s on 16 vCPUs (Intel Xeon).", "r²SCAN single point with band energies, 2 runs (16 atoms, 3×3×3 k-mesh): 23 s (bands at 19 k-points) and 26 s (bands at 9 k-points) on 4 vCPUs (Intel Xeon).", "r²SCAN+SOC single point with band energies (16 atoms, 3×3×3 k-mesh, with a search for the band edges over many further k-points): 83 s on 16 vCPUs (Intel Xeon).", "Together these used 46 vCPU-minutes.", "Of these, the runs added for a study of the band edges with spin–orbit coupling (methods run: r²SCAN, r²SCAN+SOC) used 33 vCPU-minutes.", "A calculation may also rest on runs that weren't added for it."]}}